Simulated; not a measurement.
{"formula": "Li3TaO4", "space_group": "Pmn2_1", "property": "refractive index and optical absorption", "method": {"name": "r²SCAN by independent particles, moved to HSE06's gap, without excitons, local fields, phonons or spin–orbit coupling", "program": "dft", "known_error": "In our tests on 54 crystals with direct gaps over 1.2 eV, it missed the refractive index measured below the gap by 3% on average, while Abbe numbers were about a quarter too high, and absorption near the edge was often only half the measured."}, "notes": ["The onsets share the error of HSE06's gap. In our tests on 35 oxides of early transition metals to which it gave over 4 eV, HSE06's gap was always wider than the measured one, mostly an edge of absorption, by 1.0 eV on average.", "The remaining notes are on the crystal's structure and ground state.", "In a wide-gap oxide of Ti, V, Nb, Ta, Mo or W, the gap in r²SCAN is typically 0 to 15% below the measured edge of absorption, by our tests."], "caution": "The crystal's structure or ground state is in some doubt; see the notes after the results.", "values": {"refractive_index_at_long_wavelengths": 1.77, "electronic_permittivity": 3.14, "refractive_index_at_589_nm": 1.8, "refractive_index_at_589_nm_by_polarisation": {"along a": 1.79, "along b": 1.8, "along c": 1.8}, "birefringence_at_long_wavelengths": 0.008, "birefringence_at_589_nm": 0.009, "abbe_number": 48, "onset_of_direct_absorption_at_1_per_μm_eV": 7.51, "onset_above_band_gap_eV": 0.49, "onset_of_direct_absorption_at_10_per_μm_eV": 7.71, "direct_absorption_at_589_nm_per_μm": 0, "efficiency_of_an_ideal_solar_cell_0.5_μm_thick_by_direct_absorption_percent": 0.0}, "structure": {"cell": {"a": 6.51, "b": 5.605, "c": 4.895}, "sites": [["Li", "2a", 0, 0.187, 0], ["Li", "4b", 0.2456, 0.3397, 0.4984], ["Ta", "2a", 0, 0.8366, 0.5053], ["O", "2a", 0, 0.1542, 0.3977], ["O", "2a", 0, 0.8344, 0.8848], ["O", "4b", 0.2355, 0.6758, 0.3968]], "relaxed_in": "r²SCAN", "starting_structure": "a calculated one from the Alexandria database"}, "ground_state": {"method": "r²SCAN", "program": "dft", "energy_above_hull_meV_per_atom": 42, "magnetic_order": "none"}, "notes_on_the_results": {"notes": ["Every transition is moved up by 1.00 eV, which makes the least direct gap 7.25 eV, as in HSE06. The band gap in HSE06 is 7.03 eV, and without phonons nothing is absorbed between the two.", "The transition across r²SCAN's least direct gap, at Γ, is forbidden or nearly so: its Kane energy 2|p|²/m is under 0.01 eV. The first transition at that point whose mean Kane energy is 1 eV or more lies 0.52 eV higher.", "Some polarisation reaches 1 per μm at 7.34 eV, and at 7.60 eV all of them do, a spread of 0.25 eV. By axis, it is first reached at 7.34 eV along a, 7.55 eV along b and 7.60 eV along c.", "Up to 14 eV, the mean ε₂, smoothed, has peaks of 6.7 at 8.1 eV and 5.9 at 9.7 eV.", "The remaining notes are on the crystal's structure and ground state.", "The crystal lies 42 meV per atom above another structure of this formula, a measured one (COD 2202041) in space group C2/c."]}, "run_times": {"this_property": ["HSE06 single point with band energies (16 atoms, 36 k-points, bands at 7 k-points): 18 s on 16 vCPUs (AMD EPYC).", "r²SCAN single point with independent-particle optics, 2 runs (16 atoms, 96 k-points): 19 s (1 k-point for the optics, 40 empty bands) and 2.5 min (55 empty bands) on 4 vCPUs (AMD EPYC).", "Together these used 16 vCPU-minutes."]}}